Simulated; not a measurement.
{"formula": "Cu9In4", "space_group": "P-43m", "property": "dilute substitutional solute", "of": {"solute": "Fe"}, "method": {"name": "r²SCAN supercell, relaxed in a fixed cell and corrected for its strain", "program": "dft", "known_error": "In pure non-magnetic metals, plain r²SCAN missed 22 measured heats of solution by 0.13 eV on average and up to 0.5, 32 changes of volume by 0.6 Å³ and up to 3.8, with transition metals' the worst, and 18 bindings with a vacancy by 0.07 eV and up to 0.2, and all three heats at saturation were 0.3 to 0.7 eV too high; no compound was checked."}, "notes": ["An element's sites are numbered in the order in which the structure lists them."], "values": {"replaces": "Cu", "site": ["Cu", "6f", 0.3526, 0, 0], "heat_of_solution_from_its_element_eV": 0.75, "chemical_potential_of_the_replaced_atom_for_that_heat_from_its_element_eV": 0.0, "heat_of_solution_at_saturation_eV": 0.75, "change_of_volume_Å3_per_solute_atom": 2.0, "solute_moment_μB": 3.0}, "structure": {"cell": {"a": 9.093}, "sites": [["Cu", "4e", 0.0975, 0.0975, 0.0975], ["Cu", "4e", 0.3343, 0.3343, 0.3343], ["Cu", "4e", 0.8305, 0.8305, 0.8305], ["Cu", "6f", 0.3526, 0, 0], ["Cu", "6g", 0.1425, 0.5, 0.5], ["Cu", "12i", 0.1744, 0.1744, 0.5287], ["In", "4e", 0.6328, 0.6328, 0.6328], ["In", "12i", 0.3081, 0.3081, 0.0361]], "relaxed_in": "r²SCAN", "starting_structure": "a calculated one from the Materials Project"}, "ground_state": {"method": "r²SCAN", "program": "dft", "energy_above_hull_meV_per_atom": 16, "magnetic_order": "none"}, "notes_on_the_results": {"notes": ["One atom of Fe took the place of one of Cu or In in a supercell of 104 atoms that repeats every 12.9 Å, and the atoms were relaxed in the fixed cell. Each of eight unlike sites was calculated.", "Its heat of solution on Cu4 is 0.75 eV, counted from ferromagnetic bcc Fe (space group Im-3m). That is for the growth of the host that favours the solute most, with a chemical potential, counted from the element at 0 K, of 0.00 eV for Cu, in equilibrium with solid Cu₇In₃ from the Materials Project and solid Cu₁₀In₇ from the Materials Project. The heat would be 0.75 eV on Cu6, 0.75 eV on Cu2, 0.76 eV on Cu5, 0.88 eV on In1, 0.90 eV on Cu3, 0.94 eV on Cu1 and 0.97 eV on In2, in the growth that favours each. None of the compounds of Fe that were calculated would form first in that growth, so the heat at saturation is the same. The higher the heat at saturation, the less dissolves. r²SCAN puts the magnetic metal Fe too low in energy beside many of its compounds, so a heat that is counted from it may be some tenths of an eV too high, above all where the solute loses its moment.", "With the Fe on Cu4, relaxing moves the nearest atoms: 9 Cu by 0.02 Å inwards on average; 4 In by 0.06 Å outwards. The Fe ends 0.04 Å off the site, and as nearest neighbours has 9 Cu at 2.50 to 2.75 Å and 4 In at 2.90 Å. By the cell's stress and the host's bulk modulus, each atom of Fe would swell the crystal by 2.0 Å³, or 14% of a mean atom's volume. The Fe has a moment of 2.96 μB. A real solute's may fluctuate or be screened, which this calculation can't show, and its size and heat depend on it. The cell has a net moment of 3.27 μB, along the solute's.", "On Cu6 the Fe would change the volume by +2.1 Å³, has a moment of 2.78 μB, and has 4 Cu at 2.48 to 2.84 Å and 5 In at 2.67 to 2.75 Å. On Cu2 it would change the volume by +2.1 Å³, has a moment of 2.70 μB, and has 6 In at 2.73 Å and 6 Cu at 2.75 to 2.79 Å. On Cu5 it would change the volume by +1.9 Å³, has a moment of 2.75 μB, and has 7 Cu at 2.62 to 2.99 Å and 6 In at 2.67 to 2.92 Å. On In1 it would change the volume by −6.1 Å³, ends 0.78 Å off the site, has a moment of 3.04 μB, and has 9 Cu at 2.52 to 2.60 Å and 3 In at 2.92 Å.", "No site between the atoms was calculated. Each cell was relaxed again after the Fe had been pushed 0.3 Å off its place, so that no symmetry could hold it. That gained no more than 0.02 eV. A lower form may still have been missed. Zero-point motion and the entropy of vibrations are left out."]}, "run_times": {"this_property": ["Choice of a supercell: 1 s on 16 vCPUs (AMD EPYC).", "r²SCAN single point, 17 runs: from 46 s (52 atoms, 250 k-points) to 23 min (104 atoms, 5×5×5 k-mesh, spin-polarised) on 16 vCPUs, summing to 2.7 h.", "r²SCAN single point, 2 runs (104 atoms, 5×5×5 k-mesh, spin-polarised): 23 to 29 min each on 32 vCPUs (Intel Xeon).", "r²SCAN relaxation in a fixed cell, 32 runs (104 atoms, 16 k-points): from 40 s (4 steps) to 23 min (spin-polarised, 7 steps) on 16 vCPUs, summing to 3.5 h.", "Together these used 127 vCPU-hours.", "Its runs, timed or not, include those on the perfect crystal, but not any shared ones behind its elements' energies and its competing phases."]}}